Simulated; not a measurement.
{"formula": "AgCuFeF6", "space_group": "C2/c", "property": "magnetic ground state among collinear orders", "method": {"name": "r²SCAN+U (U = 2.5 eV on Fe)", "program": "dft", "known_error": "On oxides and halides with a U in our tests, it told rightly whether a magnet has a net moment or is an antiferromagnet in 158 of 184, missed measured ordered moments by 0.3 μB on average, and gave an order to 10 of 11 that really have none. Its competing phases and elements may have used one too. Put on one zero, their energies agreed within 0.13 meV per atom in nine of ten, but about one magnetic run in fifty ended in another state."}, "notes": ["The moments are spins alone, and a site's is that within a sphere whose radius is about 0.4 of its atom's shortest bond.", "A label such as F2 counts that element's sites, in the structure's order."], "caution": "Some of these results are doubtful; see the notes after them.", "values": {"magnetic_order": "antiferromagnetic", "kind_of_order_is_decided_in_this_method": true, "net_moment_μB_per_formula_unit": 0.0, "site_moments_μB": {"Cu": [0.76, -0.76], "Fe": [4.02, -4.02], "F2": [0.12, -0.12], "F1": [0.13, -0.13]}, "list_of_orders_from_another_structure_or_filling": [{"order": "spins opposed in 1/3 of the Cu–Fe pairs at 3.05 Å and all at 5.03 Å", "energy_meV_per_magnetic_atom": -42}, {"order": "spins opposed in 1/3 of the Cu–Fe pairs at 3.05 Å and none at 5.03 Å", "energy_meV_per_magnetic_atom": -42}, {"order": "the ground state's order (spins opposed in 2/3 of the Cu–Fe pairs at 3.05 Å and all at 5.03 Å)", "energy_meV_per_magnetic_atom": -27}, {"order": "parallel spins", "energy_meV_per_magnetic_atom": 0}, {"order": "Cu opposed to Fe (spins opposed in all of the Cu–Fe pairs at 3.05 Å and all at 5.03 Å)", "energy_meV_per_magnetic_atom": 9.3}]}, "structure": {"cell": {"a": 5.482, "b": 8.914, "c": 10.154, "beta": 91.49}, "sites": [["Ag", "4a", 0, 0, 0], ["Cu", "4e", 0, 0.3313, 0.25], ["Fe", "4e", 0, 0.6687, 0.25], ["F", "8f", 0.1275, 0.4955, 0.3538], ["F", "8f", 0.1527, 0.192, 0.8663], ["F", "8f", 0.1896, 0.181, 0.3444]], "relaxed_in": "r²SCAN+U (U = 2.5 eV on Fe)", "starting_structure": "a calculated one from the Alexandria database"}, "ground_state": {"method": "r²SCAN+U", "program": "dft", "energy_above_hull_meV_per_atom": 41}, "notes_on_the_results": {"notes": ["By their coarse meshes of k-points, the list's energies can be several meV off.", "The crystal's relaxation began in space group P-31c with 18 atoms in the primitive cell, and didn't keep that symmetry.", "Spins are parallel out to 3.01 Å, and opposed in all of the Cu–Fe pairs at 3.10 Å. The spins form alternating (1 0 −1) layers, 2.4 Å apart.", "This is the lowest state found from 17 collinear starts. The list's distances and energies, per Cu or Fe atom, are from rougher runs with fewer k-points, on the structure to which parallel spins first relaxed. With the two compared states relaxed and with the full k-points, this state lies 6.2 meV per Cu or Fe atom below parallel spins. The order that is lowest in the list has no final run to set against this one, so the pattern of the opposed spins is in doubt. The list leaves out further states, from +3.9 up. In the list, the states at 0 and +9.3 are metals.", "Parallel spins gain 137 meV per Cu or Fe atom on leaving the crystal's symmetry, under which the electrons share a degenerate level's orbitals equally. That comes from filling some of those orbitals rather than others, together with the distortion, and mostly from the filling if the atoms hardly move. The comparison of the orders allows for it.", "The list is from before parallel spins gained 137 meV per Cu or Fe atom, so its differences hold much of that gain, and aren't couplings of the spins.", "The crystal has moments on Cu, which has no U, and in our tests on such compounds the gap in r²SCAN+U was typically a third of HSE06's."]}}